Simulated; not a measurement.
{"formula": "Bi(BF4)3", "space_group": "P6_3/m", "property": "a calculation that gave no result", "of": {"calculation": "the study of a defect", "settings": {"put": "Cr", "on": "Bi", "light": true}}, "method": {"name": "the study of a defect, for the crystal as relaxed in r²SCAN", "program": "VASP 6.6.1"}, "notes": ["The remaining notes are on the crystal's structure and ground state.", "Without spin–orbit coupling, the gap in r²SCAN of a compound of Pb, Bi or Po can be far wider than the real one, as it is in PbTe and Bi₂Te₃.", "With spin–orbit coupling a gap in r²SCAN is usually too narrow, so it needn't be nearer the real one than the gap without."], "structure": {"cell": {"a": 8.947, "c": 5.754}, "sites": [["Bi", "2c", "1/3", "2/3", 0.25], ["B", "6h", 0.3836, 0.0923, 0.25], ["F", "6h", 0.0245, 0.4738, 0.25], ["F", "6h", 0.2123, 0.0115, 0.25], ["F", "12i", 0.2018, 0.7456, 0.5515]], "relaxed_in": "r²SCAN", "starting_structure": "a guess, made by putting other elements into another crystal's structure, and relaxing or resizing it with learned potentials"}, "ground_state": {"method": "r²SCAN", "program": "our DFT code", "energy_above_hull_meV_per_atom": 0, "magnetic_order": "none"}, "notes_on_the_results": {"notes": ["Its levels aren't settled, since at a charge of +3 and +1 a run didn't finish or didn't settle."]}, "run_times": {"this_calculation": ["Our DFT code, HSE06 single point with band energies (32 atoms, 36 k-points, bands at 1 k-point): 1.9 min on 16 vCPUs (AMD EPYC).", "Our DFT code, r²SCAN single point with band energies (32 atoms, 80 k-points, bands at 4 k-points): 8 s on 16 vCPUs (AMD EPYC).", "Our DFT code, r²SCAN DFPT Γ-point phonons, permittivity and Born charges with their ground state (32 atoms, 36 k-points, further k-points of its own for the field's response): 67 s on 16 vCPUs (AMD EPYC)."]}}